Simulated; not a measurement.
{"formula": "Ba3CrO6", "space_group": "Cmc2_1", "property": "second-order optical susceptibility", "method": {"name": "r²SCAN perturbation theory to third order, for the electrons at low frequency with the ions held", "program": "The DFT code, with our own scripts for the figures over directions", "known_error": "In our tests on CdTe, ZnGeP₂, GaAs and ZnO, whose gaps in r²SCAN are under 1.5 eV, the largest entries were 1.2, 1.2, 1.35 and 3.2 times those measured with infrared light (ZnO's by Zu et al., arXiv:2304.14532), and a smaller entry was far rougher."}, "notes": ["The response has local fields but no excitons, and keeps r²SCAN's own gap, which is about 0.9 eV on its k-mesh, though a mesh can miss the band edges.", "d is half of χ⁽²⁾, in Voigt's notation with x, y and z along a, b and c. Symmetry, and Kleinman's at low frequency, gives the entries that aren't listed, and all change sign in the inverted crystal.", "A powder's d is Kurtz and Perry's root mean square over orientations, which ignores phase matching. The largest d is a size, without its sign.", "Miller's ratio is the powder's d over the cube of the mean linear susceptibility."], "values": {"powder_d_pm_per_V": 18.2, "largest_d_with_pump_and_harmonic_polarised_alike_pm_per_V": 38.8, "light_polarised_for_that_d": "along c", "d_pm_per_V": {"d33": -38.8, "d31": 19.2, "d32": 2.21}, "refractive_indices_for_light_polarised": {"along a": 1.968, "along b": 1.892, "along c": 2.125}, "miller_ratio_pm_per_V": 0.682}, "structure": {"cell": {"a": 10.083, "b": 12.743, "c": 6.285}, "sites": [["Ba", "4a", 0, 0.0964, 0], ["Ba", "8b", 0.206, 0.4017, 0.0157], ["Cr", "4a", 0, 0.3142, 0.5646], ["O", "4a", 0, 0.3038, 0.3037], ["O", "4a", 0, 0.4385, 0.6426], ["O", "8b", 0.1315, 0.2579, 0.6694], ["O", "8b", 0.1624, 0.0046, 0.2599]], "relaxed_in": "r²SCAN", "starting_structure": "a calculated one from the Alexandria database"}, "ground_state": {"method": "r²SCAN", "program": "dft", "energy_above_hull_meV_per_atom": 18, "magnetic_order": "none"}, "notes_on_the_results": {"notes": ["The remaining notes are on the crystal's structure and ground state.", "At its size, the gap in r²SCAN is typically 20 to 40% too narrow, by our tests, and can be under half the real one."]}, "run_times": {"this_property": ["r²SCAN DFPT Raman tensors and χ⁽²⁾ with their ground state (20 atoms, 36 k-points, further k-points of its own for the field's response): 2.5 min on 16 vCPUs (AMD EPYC)."]}}